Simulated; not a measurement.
{"fragment": "H2O2", "formula": "H2O2", "covered_by": "(Cp)*, 3 in the cell, or 1.9 a nm²", "abbreviations": {"Cp": "cyclopentadienyl, C5H5"}, "face": "Rh(111)", "about": "Part of a network of reactions for the thermal atomic layer deposition of Rh on itself. The slab was cut from the crystal at rev-vdW-DF2's lattice (a = 3.811 Å), and is 6.6 Å thick, with its lowest 50% of atoms held. In rev-vdW-DF2's tests of this slab with Cl, CO and an adatom, a finer k-mesh than the energies' moved an energy of adsorption by up to 0.01 eV (0.6%), a wider cell (where the site was the same) by 0.04 eV (2.1%), and more held layers by 0.06 eV (3.0%), where the percentages are of those energies' mean size. The clean slab has no moment in rev-vdW-DF2, but r²SCAN+rVV10 has a magnetic state that is 3 meV an atom lower, which isn't used.", "method": "Plane-wave PAW DFT in our DFT code. rev-vdW-DF2 made the structures and vibrations, from starts that learned potentials proposed, and r²SCAN+rVV10, optB88-vdW and RPBE are single points on those structures. optB88-vdW is close kin to rev-vdW-DF2, so their agreement shows little. RPBE has no dispersion, so it binds large fragments too weakly, to the slab and to each other. A star marks what is adsorbed. Energies are electronic, with no zero-point energy unless they say so. PET-MAD ran with D3 dispersion. The slab is Rh100, with its lowest 50 atoms held, in a cell of 1.57 nm² by 22.5 Å, with a dipole correction. Its k-mesh is 2×2 shifted for structures and 3×3 for energies, which are extrapolated from a Gaussian smearing of 0.2 eV. Each energy had a search for lower electronic states. rev-vdW-DF2's also tested for a magnet, and the other methods have spin only where it found one. In a bond or a structure the slab's atoms are marked (s) and the layer's (l), and z is from the slab's highest atom under the layer alone. Atoms count as bonded within 1.22 times the sum of their covalent radii plus 0.1 Å, and hollows of different stacking aren't told apart. Wavenumbers are with the slab held still, so by the reduced mass the stretch of a bond to one of its atoms is too low, by up to about half where that atom is much the lighter. The layer is held still too, so the stretch of a heavy atom's bond to one of its light atoms can be several times too low. The layer's copies are spectators, and whatever the equation names is added to them. Every structure has that same count, which stay whole on the slab but are arranged anew, and its energy is taken against the layer alone, as its own search arranged it, which needn't be the lowest way. What is added can squeeze the spectators into the rest of a small cell, which can cost more than on a wide face at this coverage. Only a metal atom that is added, bare or in a complex, may bond to spectators, and not if one of its ligands is their like. Any other bond to one counts as another species, and so as another step. Whether such a layer would form, or last at a process's temperature, isn't tested here.", "the_layer_alone_in_rev-vdW-DF2": {"copies_by_their_bonds": {"C to 1 Rh (×5)": 3}}, "known_errors": ["Against 9 binding energies of H, O and small molecules on Ru, Rh and Ir, derived from measurements, the mean absolute error was 0.33 eV (29% of the mean size) in rev-vdW-DF2, 0.49 (43%) in r²SCAN+rVV10, 0.33 (29%) in optB88-vdW and 0.29 (25%) in RPBE. In rev-vdW-DF2, all of them were too strong. RPBE's error is mostly that of NH₃ and two alkanes, which it binds too weakly or not at all. In rev-vdW-DF2, 7 differences between them of over 0.2 eV (0.61 on average) were 25% off, and 100% had the right sign. So rev-vdW-DF2 missed our pass mark (0.2 eV and 25%, with differences under 50% off and 85% right in sign). Trends between faces are barely tested. No measured case had a halogen, a precursor or a large ligand, or was on Mo or a compound.", "That check is of clean faces. Among spectators only two values were checked, water's binding among O on Ru and CO's barrier to burning among O on Rh (with 0.44 of a layer, against the measured 0.5), and the mean absolute error was 0.18 eV (20% of the mean size) in rev-vdW-DF2, 0.33 (37%) in r²SCAN+rVV10, 0.18 (21%) in optB88-vdW and 0.27 (30%) in RPBE. These are too few for a pass.", "A lower arrangement may exist. A fragment that is no step's reactant has seldom had such a start.", "Of 161 random states and tops on covered faces, a search twice as long from another seed found one lower by over 0.1 eV for 29 (18%), by 1.12 eV at most, and only a higher one for 25. It found one for 1 of the 2 that had none.", "In 14 random cases with no spin in the narrower cells, VASP's r²SCAN+rVV10 gave the saddles' heights over their two ends within 0.008 eV of this program's on average (1.0% of their mean size), and 0.04 eV at worst."], "search": "The learned potential PET-MAD relaxed 73 starts, and then 32 changes to the lowest. Some were set aside, as it broke up (1 start). Another learned potential relaxed the lowest again. DFT relaxed 4 of the proposed structures.", "reaction": "H2O2(g) → H2O2*", "its_energy_eV": {"covered": {"rev-vdW-DF2": -0.72, "r²SCAN+rVV10": -0.85, "optB88-vdW": -0.76, "RPBE": -0.04, "range": "0.81 eV, 137% of their mean size (0.13 eV without RPBE)", "signs": "agree"}}, "in_rev-vdW-DF2": {"bonded": "O to 1 Rh", "bonds_to_the_slab_Å": {"O3–Rh(s)": [2.29]}, "own_bonds_Å": {"O1–H2": 1.01, "O1–O3": 1.5, "O3–H4": 0.99}, "bader_charge_e": -0.1, "bader_charges_e": {"O1": -0.56, "H2": 0.5, "O3": -0.59, "H4": 0.55}, "work_function_eV": {"the_layer_alone": 4.02, "with_it": 4.17}, "wavenumbers_cm-1": "69 84 137 146 222 400 526 672 1207 1338 3038 3337", "to_the_nearest_spectators_Å": ["O3–H(l) 2.47", "O1–H(l) 2.65", "H2–H(l) 3.04"], "structure_Å": "O1 0.00 0.00 2.77; H2 0.11 -0.55 1.93; O3 -0.07 1.36 2.14; H4 -1.05 1.51 2.08; Rh(s) 0.15 1.33 -0.14; H(l) 2.06 2.59 2.36; H(l) -2.44 -0.95 2.40; H(l) 1.38 -3.27 2.38"}, "notes": ["So that value says nothing of the layer's effect, and isn't given."], "run_times": ["a search for a fragment's layers with the learned potential PET-MAD (160 atoms): 1,438 s on 16 vCPUs (AMD EPYC).", "anneals by molecular dynamics, and relaxations with a learned potential, and not DFT (130 atoms): 100 s on one shared H100.", "relaxations with a learned potential, and not DFT, 2 runs (130 to 134 atoms): 1 s each on one shared H100.", "rev-vdW-DF2 relaxation of a slab in our DFT code, 8 runs (130 to 134 atoms): 118 to 749 s each on 16 vCPUs (AMD EPYC, Intel Xeon).", "rev-vdW-DF2 single point on a slab in our DFT code, with a search for lower electronic states, 4 runs (130 to 134 atoms): 82 to 1,034 s each on 16 vCPUs (AMD EPYC).", "a search for a fragment's poses with the learned potential PET-MAD (104 atoms): 312 s on 16 vCPUs (Intel Xeon).", "a search for a fragment's poses among spectators with the learned potential PET-MAD (134 atoms): 523 s on 16 vCPUs (AMD EPYC).", "r²SCAN+rVV10 single point on a slab in our DFT code, with a search for lower electronic states, 2 runs (130 to 134 atoms): 375 to 442 s each on 16 vCPUs (AMD EPYC).", "optB88-vdW single point on a slab in our DFT code, with a search for lower electronic states, 2 runs (130 to 134 atoms): 140 to 289 s each on 16 vCPUs (AMD EPYC, Intel Xeon).", "RPBE single point on a slab in our DFT code, with a search for lower electronic states, 2 runs (130 to 134 atoms): 123 to 137 s each on 16 vCPUs (AMD EPYC, Intel Xeon).", "rev-vdW-DF2 force constants of an adsorbate by finite differences in our DFT code (134 atoms): 1,142 s on 16 vCPUs (AMD EPYC)."]}